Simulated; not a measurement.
{"formula": "Nb3N", "space_group": "Pnma", "property": "optical response and colour of a metal", "method": {"name": "r²SCAN", "program": "dft", "known_error": "In our tests on 21 metals, its reflectance near 633 nm missed the measured one by 4 percentage points in the median, but by 19 to 28 in copper, TiN and AuAl₂, and in an earlier test by 38 in VN."}, "notes": ["The spectrum is that of independent particles, without local fields or spin–orbit coupling. The free electrons' damping isn't calculated, but taken as 0.1 eV. The transitions between bands are smeared by 0.1 eV, and their lifetimes, which would smooth peaks and dips, are left out.", "A reflectance is a flat surface's at normal incidence, and the colour is that of its mirror reflection in daylight. They and ε are means over polarisations. The film is free-standing and has that mean ε, and the sunlight is AM1.5G. The sphere is far smaller than the wavelength, and a value for a range is a mean over photon energy."], "caution": "Some of these results are doubtful; see the notes after them.", "values": {"unscreened_plasma_energy_of_free_electrons_eV": null, "polarisation_of_plasmon_and_onset": "none, as they are those of the mean ε", "lowest_plasmon_eV": null, "interband_onset_eV": null, "reflectance_percent": {"450 nm": 56, "550 nm": 57, "633 nm": 59, "650 nm": 59}, "permittivity_at_633_nm": {"ε1": 2.7, "ε2": 30}, "interband_ε2": {"0.5 eV": 94, "0.75 eV": 60, "1 eV": 43, "1.25 eV": 38, "1.5 eV": 36, "2 eV": 29, "3 eV": 20, "5 eV": 12}, "colour_CIELAB": {"L*": 80, "a*": 0, "b*": 1, "C*": 1}, "sunlight_absorbed_by_an_opaque_piece_percent": 40, "daylight_through_a_10_nm_film_percent": 16, "width_of_hyperbolic_range_eV": 0.0, "absorption_of_a_small_sphere_in_water_um2_per_um3": {"400 to 700 nm": 11, "700 to 1350 nm": 3.4}, "mean_interband_ε2_from_800_to_2500_nm": 51}, "structure": {"cell": {"a": 5.517, "b": 8.014, "c": 5.471}, "sites": [["Nb", "4c", 0.0722, 0.25, 0.1332], ["Nb", "8d", 0.1637, 0.0732, 0.6577], ["N", "4a", 0, 0, 0]], "relaxed_in": "r²SCAN", "starting_structure": "a calculated one from the Alexandria database"}, "ground_state": {"method": "r²SCAN", "program": "dft", "energy_above_hull_meV_per_atom": 76, "magnetic_order": "none"}, "notes_on_the_results": {"notes": ["In this method it is a semimetal, whose few free carriers depend on how the Fermi level is smeared. Their plasma energy comes out about 1.4 eV (1.3 along a, 1.4 along b and 1.6 along c), which is too rough to count as a value, and the plasmon gets none either.", "The mean ε₂ of the transitions between bands is already over 1 at 0.3 eV, the lowest energy that is looked at, so no onset is given.", "At 633 nm, by axis, ε is 2.3 + 29i along a, 5.8 + 34i along b and −0.11 + 28i along c.", "The absorption of a small sphere of it in water has no strong, clear peak between 0.5 and 5 eV, but rises to 46 μm² per μm³ by 5 eV. The sphere's plasmon needs ε₁ near −3.5 and a small ε₂.", "From 3.45 eV to 4.08 eV, ε₁ is negative for one polarisation and positive for another, and that is the widest of several such stretches. But to count as hyperbolic it has to be larger in size than ε₂ in both, and no such range is 0.05 eV wide. Within that stretch it comes nearest at 3.68 eV, where ε is 2.5 + 15i along a, −3.2 + 16i along b and 0.20 + 14i along c."]}, "run_times": {"this_property": ["r²SCAN single point with independent-particle optics (16 atoms, 240 k-points, 120-point k-mesh for the optics, 224 bands, k·p interpolation between the k-points): 2.9 min on 4 vCPUs (AMD EPYC)."]}}